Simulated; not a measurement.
{"formula": "Sr2Au4ZnGa3", "space_group": "P-4m2", "property": "orbital make-up of the electronic states", "method": {"name": "r²SCAN, with Löwdin's projections of the states", "program": "our DFT code", "known_error": "In our tests on 61 crystals, our DFT code and VASP agreed within 0.05 eV on a centre and 1 point on a share nine times in ten, but another choice of orbitals often changes a share by 10 to 60% of itself, and typically moves a centre by 0.1 eV, or by 0.3 for an early metal's d and 0.7 for a metal's p."}, "notes": ["Our DFT code projects the states on free atoms' orbitals, made orthogonal by Löwdin's method, and our own script averages over energy, so counts and shares are approximate.", "A shell's centre is the mean energy of the middle 80% of its filled states, over all its element's atoms, and its marks are the means around their 10% and 90% points. Its count includes its share of the bonds, so a formally empty shell has one too.", "In our tests against measurement (in arXiv:1505.05245 and arXiv:2007.11150), r²SCAN put the d states of Zn and Cd 1.6 to 3.2 eV too high.", "Energies are from the Fermi level, and states are counted down to −12 eV, or −17 for Zn 3d, Ga 4s and Ga 4p. A shell may have gaps between its marks, so its centre is a mean and needn't be a level. Weight in a distant band can pull a mark far out, and the centre too.", "Densities of states are of both spins, and are converged to about 5%, except beside narrow peaks and in dips. Those at the Fermi level are averaged over about 0.1 eV, so beside a steep edge they take in its tail.", "The rest of the states lies in shells that aren't named, such as most elements' outer s, or in no orbital, as between the atoms. Most metals' empty p shells aren't projected on, so their neighbours' counts and shares take in part of that weight.", "The empty d shell of Sr is projected on for the shares, and not for the counts.", "The d shell of Sr is wide enough to take in part of the neighbours' states, so its weight at the Fermi level can be too high.", "These states are calculated without spin–orbit coupling, which would split Au 5d."], "structure": {"cell": {"a": 4.538, "c": 10.364}, "sites": [["Sr", "2g", 0, 0.5, 0.2507], ["Au", "1a", 0, 0, 0], ["Au", "1b", 0.5, 0.5, 0], ["Au", "2g", 0, 0.5, 0.6263], ["Zn", "1c", 0.5, 0.5, 0.5], ["Ga", "1d", 0, 0, 0.5], ["Ga", "2g", 0, 0.5, 0.874]], "relaxed_in": "r²SCAN", "starting_structure": "a calculated one from the Alexandria database"}, "values": {"filled_shells": {"Au 5d": {"electrons_per_atom": 9.6, "centre_eV": -5.03, "lower_mark_eV": -6.2, "upper_mark_eV": -3.9}, "Zn 3d": {"electrons_per_atom": 10.0, "centre_eV": -7.57, "lower_mark_eV": -7.7, "upper_mark_eV": -6.7}, "Ga 4s": {"electrons_per_atom": 1.5, "centre_eV": -6.37, "lower_mark_eV": -8.8, "upper_mark_eV": -1.5}, "Ga 4p": {"electrons_per_atom": 2.7, "centre_eV": -2.92, "lower_mark_eV": -6.3, "upper_mark_eV": -0.3}}, "states_at_the_fermi_level_per_eV_per_atom": 0.49, "mean_states_per_eV_per_atom_in_ranges_from_the_fermi_level": {"−1.5 to 0 eV": 0.39, "−0.3 to 0 eV": 0.47, "0 to 0.3 eV": 0.46, "0 to 1.5 eV": 0.38}, "shares_at_the_fermi_level_percent": {"Ga 4p": 43, "Sr 4d": 26, "Au 5d": 9, "Ga 4s": 4, "the rest": 19}, "states_at_the_fermi_level_per_eV_per_atom_of_its_element": {"Sr 4d": 0.63, "Au 5d": 0.11, "Zn 3d": 0.008, "Ga 4s": 0.066, "Ga 4p": 0.7}}, "ground_state": {"method": "r²SCAN", "program": "our DFT code", "energy_above_hull_meV_per_atom": 0, "magnetic_order": "none"}, "notes_on_the_results": {"notes": ["Within 1.5 eV of the Fermi level the density of states, per eV and atom and averaged over about 0.1 eV, is highest (0.49) at the Fermi level. Within 1.5 eV of the Fermi level it is lowest (0.30) at +1.25 eV."]}, "run_times": {"this_property": ["Our DFT code, r²SCAN single point with density of states, 2 runs (10 atoms, 256 k-points, 1,575-point k-mesh for the density of states): 39 to 43 s each on 16 vCPUs (AMD EPYC).", "Of these, the runs added for the analysis of the shells (methods run: r²SCAN) used 10 vCPU-minutes.", "Of these, the runs added for the analysis of the Fermi level (methods run: r²SCAN) used 11 vCPU-minutes.", "A calculation may also rest on runs that weren't added for it."]}}